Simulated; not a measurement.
{"step": "Co(CH2CCH2)(CO)3* → Co(CH2CCH2)(CO)2* + CO*", "face": "Co(0001)", "about": "Part of a network of reactions for the thermal atomic layer deposition of Co on itself. The slab was cut from the crystal at rev-vdW-DF2's lattice (a = 2.478, c = 4.003 Å), and is 6.0 Å thick, with its lowest 50% of atoms held. It's a magnet in rev-vdW-DF2, with up to 1.7 μB on an atom, and the learned potentials that proposed its structures take no spin. In rev-vdW-DF2's tests of this slab with Cl, CO and an adatom, a finer k-mesh than the energies' moved an energy of adsorption by up to 0.02 eV (1.2%), a wider cell (where the site was the same) by 0.01 eV (0.7%), and more held layers by 0.02 eV (0.9%), where the percentages are of those energies' mean size. r²SCAN+rVV10 makes the clean slab a stronger magnet than rev-vdW-DF2 does (1.80 μB an atom against 1.67), and can stand apart on it: counted from CH₄ and H₂, it puts a C atom 0.67 eV higher, against at most 0.13 on the pure metals without spin.", "method": "Plane-wave PAW DFT in our DFT code. rev-vdW-DF2 made the structures and vibrations, from starts that learned potentials proposed, and r²SCAN+rVV10, optB88-vdW and RPBE are single points on those structures. optB88-vdW is close kin to rev-vdW-DF2, so their agreement shows little, and RPBE has no dispersion, so it binds large fragments too weakly. A star marks what is adsorbed. Each fragment is alone in its cell on a clean face, where a film that grows is crowded and rough. Energies are electronic, with no zero-point energy unless they say so. The slab is Co100, with its lowest 50 atoms held, in a cell of 1.33 nm² by 22.5 Å, with a dipole correction. Its k-mesh is 2×2 shifted for structures and 2×2 shifted for energies, which are extrapolated from a Gaussian smearing of 0.2 eV. Each energy had a search for lower electronic states. rev-vdW-DF2's also tested for a magnet, and the other methods have spin only where it found one. Wavenumbers are with the slab held still, so by the reduced mass the stretch of a bond to one of its atoms is too low, by up to about half where that atom is much the lighter. Reactants and products are each at their lowest found, and apart, from runs that aren't among those timed here. Atoms count as bonded within 1.22 times the sum of their covalent radii plus 0.1 Å, and hollows of different stacking aren't told apart.", "search": "The learned potential PET-MAD began 18 scans and 40 guesses with the bonds half made, and refined the lowest, which it also tried at 24 other places. Another learned potential climbed from 32 copies of the lowest tops. DFT tried 3 of the lowest paths, and a lower one may exist. Moves between sites and conformers are taken to be faster than the step. One calculator jumped between all these structures, which is the likely cause of any warning on its trajectory's energy.", "known_errors": ["Against 15 barriers of small molecules on Ru, Rh, Ir and NiAl, derived from measurements (three are those of functionals that match molecular beams, one of them RPBE), the mean absolute error was 0.41 eV (46% of the mean size) in rev-vdW-DF2, 0.50 (55%) in r²SCAN+rVV10, 0.35 (39%) in optB88-vdW and 0.16 (18%) in RPBE. On average rev-vdW-DF2 put the 7 from the gas 0.56 eV (77%) too low, the 5 splittings on the surface 0.29 eV (31%) too low and the 3 recombinations 0.28 eV (22%) too high. In rev-vdW-DF2, 29 differences between them of over 0.2 eV (0.87 on average) were 58% off, and 86% had the right sign. So rev-vdW-DF2 missed our pass mark (0.2 eV and 25%, with differences under 50% off and 85% right in sign). RPBE met it. Trends between faces are barely tested. No measured case had a halogen, a precursor or a large ligand, or was on Mo or a silicide.", "In all 26 whole reactions that were checked against tabulated enthalpies (of metal halides, carbonyls and RuO₄), all four methods put the way from the gaseous precursor to the film too far uphill, by a mean 1.6 to 1.9 eV a molecule (47% to 57% of the mean size). Their spread doesn't show this error, and how it's shared among the steps is unknown.", "A random 162 steps were searched again on PET-MAD alone, about three times as hard and from another seed. In rev-vdW-DF2 its top was over 0.1 eV lower (about 14% of a typical barrier) in 24, and that much higher in 11. Only 10 of the lower ones were converged saddles that lead to the products, and those were at most 0.5 eV lower.", "As a test of the program alone, VASP made r²SCAN+rVV10 single points on the same structures for 1099 steps of smaller fragments without spin. Its barriers differed from our DFT code's by a mean 0.004 eV (0.6% of their mean size), and by at most 0.03."], "outcome": "The top is a saddle that was converged on DFT's forces, with a negative curvature along its mode. DFT relaxations from its two sides gave the structures before and after it. Those could stop at 0.05 eV/Å, so either may be a shelf and no true minimum.", "top_above_the_reactants_eV": {"rev-vdW-DF2": 0.15, "r²SCAN+rVV10": 0.27, "optB88-vdW": 0.14, "RPBE": 0.03, "range": "0.24 eV, 163% of their mean size (0.13 eV without RPBE)"}, "reaction_energy_eV": {"rev-vdW-DF2": -0.13, "r²SCAN+rVV10": 0.06, "optB88-vdW": -0.14, "RPBE": -0.45, "range": "0.51 eV, 262% of their mean size (0.20 eV without RPBE)", "signs": "differ"}, "rates": {"about": "By transition-state theory, at kT/h over the highest in free energy of the top and the two sides, with no tunnelling, diffusion or count of equivalent paths. Where two fragments meet, a constant is per site, and is to be multiplied by both coverages. The adsorbate's atoms vibrate harmonically on a rigid slab, with imaginary modes and those under 50 cm⁻¹ raised to that, which understates the entropy of what is loosely bound.", "°C": [200, 300, 400], "forward": {"rev-vdW-DF2_zero_point_change_to_the_top_eV": -0.03, "rev-vdW-DF2_prefactor_over_the_top_at_300_°C_per_s": "1.1e+13", "log10_rate_constant_per_s": {"rev-vdW-DF2": [11.8, 12.1, 12.3], "r²SCAN+rVV10": [10.5, 11.0, 11.3], "optB88-vdW": [11.9, 12.1, 12.3], "RPBE": [13.0, 13.0, 13.1], "range": [2.5, 2.0, 1.8], "range_without_RPBE": [1.4, 1.1, 1.0]}}, "backward": {"rev-vdW-DF2_zero_point_change_to_the_top_eV": 0.03, "rev-vdW-DF2_prefactor_over_the_top_at_300_°C_per_s": "6.2e+11", "log10_rate_constant_per_s": {"rev-vdW-DF2": [8.6, 9.1, 9.5], "r²SCAN+rVV10": [9.3, 9.7, 10.0], "optB88-vdW": [8.6, 9.1, 9.5], "RPBE": [6.4, 7.3, 7.9], "range": [2.9, 2.4, 2.1], "range_without_RPBE": [0.7, 0.6, 0.5]}}}, "in_rev-vdW-DF2": {"apart": {"Co(CH2CCH2)(CO)3*": "Co to 3 Co; C to 1 Co; C to 2 Co (×2); C to 3 Co (×3); O to 1 Co", "Co(CH2CCH2)(CO)2*": "Co to 3 Co; C to 2 Co (×2); C to 1 Co; C to 3 Co (×2)", "CO*": "C to 3 Co"}, "along_the_path": {"before": {"eV_against_the_top_on_the_structures_mesh": -0.07, "parting_Co1–O12_Å": 2.13, "bonded": "Co to 3 Co; C to 1 Co; C to 2 Co (×2); C to 3 Co (×3); O to 1 Co"}, "top": {"eV_against_the_top_on_the_structures_mesh": 0.0, "parting_Co1–O12_Å": 2.7, "bonded": "Co to 3 Co; C to 1 Co; C to 2 Co (×2); C to 3 Co (×3); O to 1 Co"}, "after": {"eV_against_the_top_on_the_structures_mesh": -0.23, "parting_Co1–O12_Å": 3.86, "bonded": "Co to 3 Co; C to 1 Co; C to 2 Co (×2); C to 3 Co (×3)"}}, "at_the_top": {"bonds_to_the_slab_Å": {"Co1–Co(s)": [2.38, 2.46, 2.49], "C2–Co(s)": [2.06], "C5–Co(s)": [2.1, 2.23], "C6–Co(s)": [2.11, 2.13], "C9–Co(s)": [1.87, 1.96, 2.01], "C11–Co(s)": [1.88, 1.9, 2.26], "C13–Co(s)": [1.95, 2.09, 2.14], "O14–Co(s)": [2.21]}, "own_bonds_Å": {"Co1–C5": 1.93, "C2–C5": 1.44, "C5–C6": 1.46, "Co1–C9": 2.29, "Co1–O10": 2.01, "C9–O10": 1.25, "C11–O12": 1.2, "Co1–C13": 1.84, "C13–O14": 1.23}, "bader_charge_e": -1.75, "bader_charges_e": {"Co1": 0.65, "C2": -0.16, "C5": -0.29, "C6": -0.28, "C9": 0.39, "O10": -1.08, "C11": 0.57, "O12": -1.07, "C13": 0.41, "O14": -1.06}, "work_function_eV": {"clean": 5.22, "with_it": 5.19}, "d_band_centre_of_the_bonded_atoms_when_clean_eV": -1.39, "moment_of_the_cell_μB": {"clean": 165.6, "with_it": 160.99}, "largest_move_of_a_slab_atom_Å": 0.18, "wavenumbers_cm-1": "79i 98 98 130 153 160 179 195 217 254 266 287 289 304 312 325 337 345 354 381 391 413 423 489 502 666 690 867 899 944 991 1092 1231 1347 1410 1441 1513 1682 2590 2975 3007 3055", "structure_Å": "Co1 0.00 0.00 1.98; C2 2.44 1.46 2.11; H3 2.96 2.28 2.62; H4 2.81 0.47 2.39; C5 1.03 1.62 1.88; C6 0.40 2.94 1.81; H7 -0.50 3.13 2.42; H8 1.13 3.80 1.94; C9 1.19 -1.86 1.34; O10 1.22 -1.50 2.54; C11 -1.54 -2.21 1.46; O12 -1.62 -2.05 2.64; C13 -1.58 0.84 1.54; O14 -2.46 1.39 2.21; Co(s) -1.48 -0.44 0.07; Co(s) 1.06 -0.46 -0.09; Co(s) -0.18 1.71 0.17; Co(s) 2.32 1.68 0.06; Co(s) 1.02 3.88 0.03; Co(s) -0.20 -2.59 0.16; Co(s) 2.29 -2.62 0.04; Co(s) -2.70 -2.61 0.02; Co(s) -2.74 1.72 0.04"}}, "notes": ["Whatever has over nine atoms other than H is in a wider cell than the rest. Each energy is taken against its own cell's clean slab."], "doubts": ["Some of these results are doubtful; see the notes after them."], "notes_on_the_results": {"doubts": ["Co(CH2CCH2)(CO)3* has a ligand that touches its Co only by another atom than the usual C, which is 2.45 Å away.", "Co(CH2CCH2)(CO)3* has a ligand that touches its Co only by another atom than the usual C, which is 2.51 Å away.", "Co(CH2CCH2)(CO)3* changes the cell's moment by -4.6 μB in rev-vdW-DF2, but by +0.6 in r²SCAN+rVV10, so their magnetic states may differ.", "Co(CH2CCH2)(CO)2* changes the cell's moment by -2.8 μB in rev-vdW-DF2, but by -0.2 in r²SCAN+rVV10, so their magnetic states may differ.", "The top changes the cell's moment by -4.6 μB in rev-vdW-DF2, but by +0.6 in r²SCAN+rVV10, so their magnetic states may differ."]}, "run_times": ["a search for a fragment's poses with the learned potential PET-MAD (114 atoms): 1,516 s on 16 vCPUs (AMD EPYC).", "a search for a step's saddles with the learned potential PET-MAD (114 atoms): 1,861 s on 16 vCPUs (Intel Xeon).", "rev-vdW-DF2 search for a saddle and its ends in our DFT code, with the learned potential PET-MAD choosing the steps, 2 runs (114 atoms): 2,227 to 3,353 s each on 16 vCPUs (Intel Xeon).", "rev-vdW-DF2 relaxation of a slab in our DFT code (100 atoms): 225 s on 16 vCPUs (AMD EPYC).", "rev-vdW-DF2 single point on a slab in our DFT code, with a search for lower electronic states, 3 runs (100 to 114 atoms): 259 to 407 s each on 16 vCPUs (AMD EPYC).", "r²SCAN+rVV10 single point on a slab in our DFT code, with a search for lower electronic states, 2 runs (100 to 114 atoms): 455 to 875 s each on 16 vCPUs (AMD EPYC).", "optB88-vdW single point on a slab in our DFT code, with a search for lower electronic states, 2 runs (100 to 114 atoms): 285 to 516 s each on 16 vCPUs (AMD EPYC, Intel Xeon).", "RPBE single point on a slab in our DFT code, with a search for lower electronic states, 2 runs (100 to 114 atoms): 281 to 1,051 s each on 16 vCPUs (AMD EPYC, Intel Xeon).", "searches for saddles and their ends with a learned potential, and not DFT (114 atoms): 31 s on one shared H100.", "rev-vdW-DF2 force constants of an adsorbate by finite differences in our DFT code, 3 runs (114 atoms): 1,652 to 3,451 s each on 16 vCPUs (AMD EPYC, Intel Xeon)."]}